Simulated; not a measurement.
{"formula": "GeHSe", "space_group": "Immm", "property": "refractive index and optical absorption", "method": {"name": "r²SCAN+rVV10 by independent particles, moved to HSE06's gap, without excitons, local fields, phonons or spin–orbit coupling", "program": "dft", "known_error": "In our tests on 54 crystals with direct gaps over 1.2 eV, it missed the refractive index measured below the gap by 3% on average, while Abbe numbers were about a quarter too high, and absorption near the edge was often only half the measured."}, "notes": ["Local fields would lower the index and the absorption most for light polarised perpendicular to its layers. In our tests on four layered semiconductors, that index less the one within the layers was 0.2 to 0.6 too high, so a large birefringence may be half the real one, and a small one many times too small or of the wrong sign.", "The onsets share the error of HSE06's gap. In our tests on 150 semiconductors to which it gave 1 to 4 eV, HSE06 missed the measured gap by 0.3 eV on average, and was up to about 1 eV too narrow in ionic ones.", "Coordinates of k are in the reciprocal axes of the conventional cell."], "caution": "The crystal's structure or ground state is in some doubt; see the notes after the results.", "structure": {"cell": {"a": 4.006, "b": 4.035, "c": 15.631}, "sites": [["Ge", "4i", 0, 0, 0.1727], ["H", "4e", 0.4068, 0, 0], ["Se", "4i", 0, 0, 0.3307]], "relaxed_in": "r²SCAN+rVV10", "starting_structure": "a calculated one from the Alexandria database"}, "values": {"refractive_index_at_long_wavelengths": 3.97, "electronic_permittivity": 16.8, "refractive_index_at_589_nm": 7.29, "refractive_index_at_589_nm_by_polarisation": {"along a": 9.5, "along b": 9.45, "along c": 2.92}, "birefringence_at_long_wavelengths": 2.15, "birefringence_at_589_nm": 6.575, "abbe_number": null, "onset_of_direct_absorption_at_1_per_μm_eV": 1.36, "onset_above_band_gap_eV": 0.09, "onset_of_direct_absorption_at_10_per_μm_eV": 1.63, "direct_absorption_at_589_nm_per_μm": 58, "efficiency_of_an_ideal_solar_cell_0.5_μm_thick_by_direct_absorption_percent": 30.8}, "ground_state": {"method": "r²SCAN+rVV10", "program": "dft", "energy_above_hull_meV_per_atom": 102, "magnetic_order": "none"}, "notes_on_the_results": {"notes": ["Every transition is moved up by 0.29 eV, which makes the least direct gap 1.34 eV, as in HSE06. The band gap in HSE06 is 1.27 eV, and without phonons nothing is absorbed between the two.", "The transition across r²SCAN+rVV10's least direct gap, at a point near k = (0.4, 0, 1), is allowed: its Kane energy 2|p|²/m is 3.15 eV, as a mean over polarisations (9.4 along a, 0.00 along b and 0.00 along c).", "Some polarisation reaches 1 per μm at 1.34 eV, and at 1.99 eV all of them do, a spread of 0.64 eV. By axis, it is first reached at 1.34 eV along a, 1.36 eV along b and 1.99 eV along c.", "Up to 8 eV, the mean ε₂, smoothed by 0.1 eV, has peaks of 52 at 2.2 eV and 10 at 6.4 eV.", "Light of 589 nm lies above the direct gap, so the index there is the real part of a complex one, which we haven't tested and which can change fast with the wavelength. The mean index doesn't rise from 656 nm to 486, where it is 5.64 and 3.24, so it has no Abbe number.", "The mean indices, the absorption, its onsets and the efficiency are from n and k averaged over the three principal polarisations, whose permittivities are the eigenvalues of the complex tensor. The electronic permittivity is the mean of those eigenvalues in the static limit, and so needn't be the mean index squared. At 589 nm the three polarisations have indices of 2.92, 9.45 and 9.50, and coefficients 4πk/λ of 2.9, 86 and 85 per μm. Where the polarisations differ much, a real film or powder can be far from their mean, depending on its grains' size and orientation.", "Sunlight (AM1.5G) offers 36.7 mA/cm² above the band gap of 1.27 eV, of which a film 500 nm thick on a mirror, with no reflection at its front, absorbs 34.4 by direct transitions. With only the radiative loss of a perfect absorber with that gap, a film's efficiency would be 30.8%.", "The remaining notes are on the crystal's structure and ground state.", "At its size, the gap in r²SCAN+rVV10 is typically 20 to 40% too narrow, by our tests, and can be under half the real one."]}, "run_times": {"this_property": ["HSE06 single point with band energies (6 atoms, 147 k-points, bands at 8 k-points): 20 s on 16 vCPUs (Intel Xeon).", "r²SCAN+rVV10 single point with independent-particle optics (6 atoms, 147 k-points, 56 bands, k·p interpolation between the k-points): 59 s on 4 vCPUs (Intel Xeon).", "r²SCAN+rVV10 single point with independent-particle optics (6 atoms, 147 k-points, 1 k-point for the optics, 10 empty bands): 27 s on 4 vCPUs (Intel Xeon).", "Together these used 11 vCPU-minutes."]}}